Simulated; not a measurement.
{"formula": "Tm2ZnS4", "space_group": "Pnma", "property": "relaxed structure and ground state", "method": {"name": "LDA", "program": "our DFT code", "in_general": "The crystal is relaxed with density functional theory in our DFT code, a plane-wave PAW code, using LDA, the local density approximation, with spin. DFT starts from a learned potential's guess (PET-MAD or PET-OMat) where that lies near the starting structure, and from the starting structure too where the guess goes far. A few collinear magnetic orders are tried wherever a moment survives, and the relaxation keeps the starting symmetry unless such an order lowers it. All this is at 0 K, for perfectly ordered crystals, without zero-point energy, spin–orbit coupling, a Hubbard U or long-range dispersion forces.", "caveats": ["Tm's empty 4f level may really lie below the conduction band, and narrow the gap.", "Holding 4f in the core can leave false steps in formation energy against La and Lu, which keep it in the valence. We haven't measured them in LDA. A frozen 4f shell overstates the lanthanides' contraction. In our r²SCAN tests against measured cells, insulators' volumes were typically 2% too large with Pr or Nd and 1 to 2% too small with Dy to Tm, against 0.5% too large with Y, La or Lu.", "Its PAW files were made for PBE, and in tests two programs' LDA formation energies typically differed by 0.01 eV per atom, and by 0.02 in oxides.", "Our PAW files hold the 4f electrons of Tm in the core, as those of a trivalent ion, so its 4f moments and levels are left out unless a method treats that shell by name."]}, "notes": ["Tm is calculated as trivalent, with its 4f electrons held in the core, so their moment and levels are left out. Its PAW file is pslibrary's, regenerated by Quantum ESPRESSO 7.5's atomic code with an added f projector that was set by agreement with VASP.", "Holding 4f in the core can leave false steps in formation energy against La and Lu, which keep it in the valence. We haven't measured them in LDA. A frozen 4f shell overstates the lanthanides' contraction. In our r²SCAN tests against measured cells, insulators' volumes were typically 2% too large with Pr or Nd and 1 to 2% too small with Dy to Tm, against 0.5% too large with Y, La or Lu. Tm's empty 4f level may really lie below the conduction band, and narrow the gap."], "structure": {"cell": {"a": 13.052, "b": 7.615, "c": 6.135}, "sites": [["Tm", "4a", 0, 0, 0], ["Tm", "4c", 0.2356, 0.25, 0.4953], ["Zn", "4c", 0.4085, 0.25, 0.9069], ["S", "4c", 0.0721, 0.25, 0.7453], ["S", "4c", 0.4103, 0.25, 0.2725], ["S", "8d", 0.1692, 0.5108, 0.2419]], "relaxed_in": "LDA", "starting_structure": "a measured one from the Crystallography Open Database", "before_relaxation": {"space_group": "Pnma", "cell": {"a": 13.308, "b": 7.769, "c": 6.285}, "sites": [["Tm", "4a", 0, 0, 0], ["Tm", "4c", 0.2335, 0.25, 0.4944], ["Zn", "4c", 0.4074, 0.25, 0.9141], ["S", "4c", 0.0703, 0.25, 0.745], ["S", "4c", 0.41, 0.25, 0.279], ["S", "8d", 0.1682, 0.5129, 0.2421]]}}, "values": {"volume_Å3_per_atom": 21.78, "density_g_per_cm3": 5.79, "formation_energy_eV_per_atom": -1.759, "band_gap_eV": 2.04, "least_direct_gap_eV": 2.04, "magnetic_order_without_4f_moments": "none"}, "measured": ["Measured at an unlisted temperature: a = 13.308 Å, b = 7.769 Å and c = 6.285 Å (Lemoine et al., Acta Crystallographica C, 1990; COD 9007748). The relaxed volume is 6.2% smaller. In the measured cell, the relaxed fractional coordinates put every atom within 0.05 Å of its measured place."], "notes_on_the_results": {"notes": ["Relaxed Tm₂ZnS₄: space group Pnma, 28 atoms in the primitive cell, 21.78 Å³ per atom, 5.79 g/cm³", "Neighbours: Tm1 has 6 S (2 at 2.63, 2 at 2.64 and 2 at 2.66 Å) [TmS₆ octahedron, angles 85 to 95°]. Tm2 has 6 S (1 at 2.63, 1 at 2.66 and 4 at 2.67 Å) [TmS₆ octahedron, angles 84 to 96°]. Zn has 4 S (1 at 2.24, 2 at 2.32 and 1 at 2.33 Å) [ZnS₄ tetrahedron, angles 103 to 116°]. S1 has 1 Zn at 2.33 Å and 3 Tm (1 at 2.63 and 2 at 2.64 Å). S2 has 1 Zn at 2.24 Å and 3 Tm (2 at 2.63 and 1 at 2.66 Å). S3 has 1 Zn at 2.32 Å and 3 Tm (1 at 2.66 and 2 at 2.67 Å). The shortest Tm–Zn distance is 3.36 Å and Tm–Tm 3.81 Å.", "Formation energy: −1.759 eV per atom, from hcp Tm (space group P6_3/mmc), hcp Zn (space group P6_3/mmc) and orthorhombic S₈ (space group Fddd).", "Magnetism: no moments survive from a start with parallel spins. Tm's 4f moment is left out, since its 4f electrons are held in the core.", "Band gap (LDA): 2.04 eV, direct, at Γ."]}, "run_times": {"this_calculation": ["The learned potential PET-OMat, first guess at the structure, which DFT may not use (28 atoms): 7 s on 4 vCPUs (Intel Xeon).", "Our DFT code, LDA single point, 2 runs (28 atoms): 48 s (90 k-points) and 56 s (18 k-points, spin-polarised) on 4 vCPUs (Intel Xeon).", "Our DFT code, LDA relaxation (28 atoms, 18 k-points, 5 steps): 1.7 min on 4 vCPUs (Intel Xeon).", "Our DFT code, LDA single point with band energies (28 atoms, 18 k-points, bands at 36 k-points): 12 s on 16 vCPUs (AMD EPYC).", "Our DFT code, LDA single point with band energies (28 atoms, 18 k-points, bands at 4 k-points): 36 s on 4 vCPUs (Intel Xeon).", "Together these used 20 vCPU-minutes."]}}